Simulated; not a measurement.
{"conductor": "CoSi (B20)", "space_group": "P2_13 (198)", "shape": "a free-standing (100) film with both faces ending in Co and Si that, as cut, lies 0.87 Å above the next layer, of Co and Si", "atoms_in_the_bare_cut's_repeat": "Co6Si6", "cover_on_the_upper_face": "O", "nominal_thickness_nm_at_r²SCAN's_lattice": 0.66, "series": ["The (100) films of CoSi (B20) with both faces ending in Co and Si that, as cut, lies 0.87 Å above the next layer, of Co and Si, with O on the upper face", "Covers on the 0.66 nm (100) film of CoSi (B20) with both faces ending in Co and Si that, as cut, lies 0.87 Å above the next layer, of Co and Si"], "about": "The ballistic conductance counts the channels that are open along the current, with the atoms at rest. It's the most that this perfect periodic structure could pass, with ideal contacts, and isn't a resistivity: a real line conducts far less once it's longer than a mean free path, and roughness can scatter its surface's states most.", "method": "Plane-wave PAW DFT in VASP, in r²SCAN, PBEsol and RPBE, at 450 eV, with the datasets O, Si and Co, about 13 Å of vacuum and no dipole correction. The structure is r²SCAN's, and in PBEsol and RPBE it's scaled evenly to that method's own bulk volume, without being relaxed again. The self-consistent run, which gives the work function, has a Gaussian smearing of 0.06 eV, and k-points that span 60 Å or more. In its fixed potential we took the bands and their slopes at 392 k-points in r²SCAN. Our own script then continued each level linearly across its cell of that mesh, found the chemical potential at 300 K, and averaged the number of open channels over the electrons' energies. The bulk's values are calculated likewise, along the same direction. The nominal thickness is that of a layer that holds the conductor's atoms at the bulk's mean volume for an atom. The adsorption energy is over the bare film and half of a molecule of O2, at 0 K and with no zero-point energy, so a negative one binds. 1 fΩ m² is 10⁻¹⁵ Ω m², and one quantum is 77.5 µS.", "structure_found_by": "It's a flat cut through the crystal. It keeps r²SCAN's bulk lattice along its plane, in the shortest repeat. PBEsol relaxed all its atoms, both as cut and from a shaken start with no symmetry. The shaken one ended no lower, to within 5 meV, so r²SCAN then relaxed the other. Longer repeats and other packings weren't searched, so it needn't be the lowest form, and a real film might reconstruct or break up. One O atom in each repeat was then set on the upper face at 6 places in turn, and the whole film was shaken and relaxed in PBEsol. Those ended up to 0.67 eV apart, and r²SCAN relaxed the lowest, in any symmetry that it nearly had and that cost it no energy. It did the same for the next that was over 0.02 eV higher, and this is the lower of the two. Other coverages, other orders and starts beneath the face weren't tried. The cover has one atom in each repeat of the bare film, or 5.2 per nm². It's perfectly ordered, so it changes the bands but scatters nothing. Its atoms lie 4.4 Å apart, in rows that are 4.4 Å apart and run at 0° to [010] and 90° to [001]. r²SCAN's relaxation has 0.1 eV of smearing, and k-points that span 40 Å or more. With those it also tried a start with parallel moments and one with mixed signs. The cell is 0.268 eV lower with moments, so it was relaxed again with them, and the other methods start from those. Each method's final run also started from larger moments, whose state is taken, with no further relaxation, if it's over 3 meV lower. Another magnetic order may be lower still. The bare film, with which it's compared, is magnetic.", "tests": "Our sums gave free electrons' exact conductance within 1% in one, two and three dimensions, but they can miscount at a node or a small gap, usually upwards, unless the mesh there is very fine. Several metals' bulk conductances are within about 1% of those that a second code, our DFT code, gave by another method, and CoSi's and CuAl2's within 3%. A finer mesh moved most tested bulks' by at most about 1%. In seven films, of Cu, Ru, Mo, NiAl, MoP, CoSi and NbAs, a cutoff of 600 eV, 5 Å more vacuum, denser k-points or a finer mesh for the bands moved r²SCAN's conductance by at most 1.1%, its excess energy by 0.4% and its work function by 0.03 eV (0.7%). ", "lab_check": "The conductance hasn't been checked against measurements. The work functions missed our check, on 24 clean faces of ten elements, in films of 1.5 nm or more, against Derry, Kern and Worth's recommended values (as arXiv:1902.07811 quotes them). On average r²SCAN's were 0.28 eV (5.9%) off, PBEsol's 0.20 eV (4.2%) and RPBE's 0.41 eV (8.7%), mostly too low, where our mark was 5%. Their changes between faces were 38 to 43% off, against a mark of 35%, though about 89% had the right sign.", "doubts": ["Some of these results are doubtful; see the notes after them."], "results": {"r²SCAN": {"ballistic_conductance_along": {"[010]": {"in_quanta_of_2e2_over_h_per_nm_of_width": 1.92, "per_area_of_the_cross_section_per_fOhm_m2": 0.227, "the_bulk's_per_fOhm_m2": 0.0657, "over_the_bulk's": 3.45, "over_the_bare_film's": 0.558, "quanta_with_the_chemical_potential_shifted_by_eV": {"-0.2": 3.21, "-0.1": 2.22, "+0.1": 2.02, "+0.2": 1.71}, "percent_in_the_up_spin": 57, "conductivity_over_the_bulk's_if_all_states_had_one_lifetime": 3.95}, "[001]": {"in_quanta_of_2e2_over_h_per_nm_of_width": 2.56, "per_area_of_the_cross_section_per_fOhm_m2": 0.302, "the_bulk's_per_fOhm_m2": 0.0657, "over_the_bulk's": 4.6, "over_the_bare_film's": 0.799, "quanta_with_the_chemical_potential_shifted_by_eV": {"-0.2": 2.7, "-0.1": 2.51, "+0.1": 2.34, "+0.2": 1.6}, "percent_in_the_up_spin": 63, "conductivity_over_the_bulk's_if_all_states_had_one_lifetime": 6.27}}, "density_of_states_at_the_chemical_potential_per_eV_and_atom_of_the_conductor": 0.308, "the_bulk's_density_of_states": 0.141, "mean_of_the_two_faces'_work_functions_eV": 4.9, "adsorption_energy_eV_per_atom": -2.82, "moments_in_the_atoms'_spheres_muB": {"least": -0.04, "most": 0.91, "sum": 2.87}}, "PBEsol": {"lengths_scaled_by": 1.0007, "ballistic_conductance_along": {"[010]": {"in_quanta_of_2e2_over_h_per_nm_of_width": 2.5, "per_area_of_the_cross_section_per_fOhm_m2": 0.295, "the_bulk's_per_fOhm_m2": 0.0757, "over_the_bulk's": 3.9, "over_the_bare_film's": 0.734, "quanta_with_the_chemical_potential_shifted_by_eV": {"-0.2": 1.6, "-0.1": 1.68, "+0.1": 2.13, "+0.2": 2.93}, "percent_in_the_up_spin": 60, "conductivity_over_the_bulk's_if_all_states_had_one_lifetime": 2.64}, "[001]": {"in_quanta_of_2e2_over_h_per_nm_of_width": 2.75, "per_area_of_the_cross_section_per_fOhm_m2": 0.324, "the_bulk's_per_fOhm_m2": 0.0757, "over_the_bulk's": 4.28, "over_the_bare_film's": 0.801, "quanta_with_the_chemical_potential_shifted_by_eV": {"-0.2": 1.96, "-0.1": 1.7, "+0.1": 2.58, "+0.2": 3.37}, "percent_in_the_up_spin": 60, "conductivity_over_the_bulk's_if_all_states_had_one_lifetime": 3.17}}, "density_of_states_at_the_chemical_potential_per_eV_and_atom_of_the_conductor": 0.716, "the_bulk's_density_of_states": 0.159, "mean_of_the_two_faces'_work_functions_eV": 4.97, "adsorption_energy_eV_per_atom": -2.75, "moments_in_the_atoms'_spheres_muB": {"least": -0.01, "most": 0.56, "sum": 1.56}}, "RPBE": {"lengths_scaled_by": 1.0161, "ballistic_conductance_along": {"[010]": {"in_quanta_of_2e2_over_h_per_nm_of_width": 1.56, "per_area_of_the_cross_section_per_fOhm_m2": 0.181, "the_bulk's_per_fOhm_m2": 0.0754, "over_the_bulk's": 2.4, "over_the_bare_film's": 0.628, "quanta_with_the_chemical_potential_shifted_by_eV": {"-0.2": 2.15, "-0.1": 2.3, "+0.1": 2.17, "+0.2": 2.51}, "percent_in_the_up_spin": 76, "conductivity_over_the_bulk's_if_all_states_had_one_lifetime": 2.04}, "[001]": {"in_quanta_of_2e2_over_h_per_nm_of_width": 1.63, "per_area_of_the_cross_section_per_fOhm_m2": 0.189, "the_bulk's_per_fOhm_m2": 0.0754, "over_the_bulk's": 2.5, "over_the_bare_film's": 0.733, "quanta_with_the_chemical_potential_shifted_by_eV": {"-0.2": 2.28, "-0.1": 2.35, "+0.1": 2.37, "+0.2": 2.86}, "percent_in_the_up_spin": 81, "conductivity_over_the_bulk's_if_all_states_had_one_lifetime": 2.51}}, "density_of_states_at_the_chemical_potential_per_eV_and_atom_of_the_conductor": 0.362, "the_bulk's_density_of_states": 0.172, "mean_of_the_two_faces'_work_functions_eV": 4.78, "adsorption_energy_eV_per_atom": -2.37, "moments_in_the_atoms'_spheres_muB": {"least": -0.02, "most": 0.7, "sum": 2.03}}, "PBEsol+SOC": {"no_result": "It's magnetic in PBEsol, and we added spin–orbit coupling only where there are no moments."}}, "agreement_on_the_conductance_per_area": {"[010]": {"range_across_methods_as_percent_of_their_mean": 49, "it_is": "above the bulk's in every method"}, "[001]": {"range_across_methods_as_percent_of_their_mean": 50, "it_is": "above the bulk's in every method"}}, "inside_the_film": {"about": "In r²SCAN. The shares of the conductance along [010] weigh each state by its projections on the atoms' spheres, which favour d orbitals.", "layers": 12, "spacings_of_the_top_layers_in_the_bulk_and_here_A": [[0.047, 0.001], [0.821, 0.415], [0.047, 0.49]], "the_cover": {"atoms_per_nm2": 5.2, "height_over_the_conductor's_highest_atom_A": 1.0, "bonds_within_1.25_times_its_shortest_A": {"Si": [1.72, 1.86], "Co": [1.96]}, "percent_of_the_conductance": 2.4}, "percent_of_the_conductance_by_layer_from_the_top": [["Co", 9.4], ["Si", 1.5], ["Si", 1.3], ["Co", 16.9], ["Co", 11.9], ["Si", 1.2], ["Si", 1.1], ["Co", 12.7], ["Co", 20.6], ["Si", 2.8], ["Si", 2.2], ["Co", 16.0]]}, "structure_in_r²SCAN": {"repeat_A": [[4.3833, 0.0, 0.0], [0.0, 4.3833, 0.0]], "currents'_directions": {"[010]": [1.0, 0.0, 0.0], "[001]": [0.0, 1.0, 0.0]}, "atoms_A": [["Co", 5.061, 4.909, 7.625], ["Si", 5.887, 2.718, 7.595], ["Si", 7.259, 4.963, 8.208], ["Co", 3.734, 2.721, 8.466], ["Co", 6.006, 3.684, 9.72], ["Si", 5.097, 5.83, 9.785], ["Si", 3.739, 3.643, 10.544], ["Co", 7.198, 5.908, 10.672], ["Co", 5.064, 4.886, 11.858], ["Si", 5.981, 2.71, 12.349], ["Si", 7.306, 4.924, 12.764], ["Co", 3.836, 2.84, 12.765], ["O", 2.461, 1.864, 13.761]], "their_moments_muB": [0.83, -0.04, -0.01, 0.2, 0.55, -0.02, -0.02, 0.5, 0.04, -0.01, -0.03, 0.91, 0.0]}, "notes_on_the_results": {"doubts": ["It has moments in r²SCAN, unlike the bulk in these runs. r²SCAN tends to overestimate a metal's moments, so they may be too large or spurious.", "Of the bare film. The methods differ by over half on the largest moment, which is part of their spread.", "Of the bare film. In RPBE the conductance changes by over half within 0.1 eV of the chemical potential, so a small error in the levels would move it much."]}, "run_times": ["r²SCAN relaxation of a bulk crystal, in VASP, 2 runs (8 atoms): 38 to 70 s each on 16 vCPUs (AMD EPYC).", "r²SCAN bands of a bulk crystal, in VASP (8 atoms): 986 s on 32 vCPUs (Intel Xeon).", "PBEsol relaxation of a bulk crystal, in VASP, 2 runs (8 atoms): 15 to 37 s each on 16 vCPUs (AMD EPYC).", "PBEsol bands of a bulk crystal, in VASP (8 atoms): 560 s on 32 vCPUs (AMD EPYC).", "RPBE relaxation of a bulk crystal, in VASP, 2 runs (8 atoms): 25 to 71 s each on 16 vCPUs (AMD EPYC).", "RPBE bands of a bulk crystal, in VASP (8 atoms): 476 s on 32 vCPUs (Intel Xeon).", "PBEsol bands with spin–orbit coupling of a bulk crystal, in VASP (8 atoms): 2,521 s on 32 vCPUs (AMD EPYC).", "PBEsol relaxation of a film, in VASP, 10 runs (12 to 13 atoms): 113 to 1,287 s each on 16 vCPUs (AMD EPYC, Intel Xeon).", "r²SCAN relaxation of a film, in VASP, 6 runs (12 to 13 atoms): 258 to 2,387 s each on 16 vCPUs (AMD EPYC, Intel Xeon).", "r²SCAN single point of a film, in VASP, 9 runs (12 to 13 atoms): 595 to 2,466 s each on 16 vCPUs (AMD EPYC, Intel Xeon).", "r²SCAN bands of a film, in VASP, 2 runs (12 to 13 atoms): 2,216 to 3,666 s each on 16 vCPUs (AMD EPYC).", "r²SCAN single point of a bulk crystal, in VASP (8 atoms): 175 s on 16 vCPUs (AMD EPYC).", "PBEsol bands of a film, in VASP, 2 runs (12 to 13 atoms): 984 to 1,694 s each on 16 vCPUs (AMD EPYC).", "PBEsol single point of a film, in VASP, 3 runs (12 to 13 atoms): 279 to 644 s each on 16 vCPUs (AMD EPYC, Intel Xeon).", "PBEsol single point of a bulk crystal, in VASP (8 atoms): 135 s on 16 vCPUs (Intel Xeon).", "RPBE bands of a film, in VASP, 2 runs (12 to 13 atoms): 1,330 to 2,736 s each on 16 vCPUs (AMD EPYC).", "RPBE single point of a film, in VASP, 3 runs (12 to 13 atoms): 290 to 1,117 s each on 16 vCPUs (AMD EPYC).", "RPBE single point of a bulk crystal, in VASP (8 atoms): 84 s on 16 vCPUs (AMD EPYC).", "PBEsol relaxation of a film, in VASP, which ended unfinished, 2 runs (13 atoms): 1,986 to 2,068 s each on 16 vCPUs (AMD EPYC).", "r²SCAN relaxation of a film, in VASP, which ended unfinished, 5 runs (13 atoms): 2,521 to 4,132 s each on 16 vCPUs (AMD EPYC, Intel Xeon).", "r²SCAN relaxation of a molecule, in VASP, 2 runs (2 atoms): 24 to 63 s each on 16 vCPUs (AMD EPYC).", "r²SCAN single point of a molecule, in VASP (2 atoms): 34 s on 16 vCPUs (AMD EPYC).", "PBEsol relaxation of a molecule, in VASP, 2 runs (2 atoms): 14 to 30 s each on 16 vCPUs (AMD EPYC).", "PBEsol single point of a molecule, in VASP (2 atoms): 14 s on 16 vCPUs (AMD EPYC).", "RPBE relaxation of a molecule, in VASP, 2 runs (2 atoms): 17 to 28 s each on 16 vCPUs (AMD EPYC).", "RPBE single point of a molecule, in VASP (2 atoms): 13 s on 16 vCPUs (AMD EPYC)."]}